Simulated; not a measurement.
{"formula": "SrAg2V4O12", "space_group": "P4/nbm", "property": "a calculation that gave no result", "of": {"calculation": "a core-hole calculation", "settings": {"element": "V", "functional": "hse06"}}, "method": {"name": "a core-hole calculation in HSE06, for the crystal as relaxed in r²SCAN", "program": "dft"}, "notes": ["The remaining notes are on the crystal's structure and ground state.", "r²SCAN puts Cu's and Ag's filled d levels too high, so such a compound's gap is typically 0.8 to 1.5 eV too narrow, and can close."], "structure": {"origin_choice": 2, "cell": {"a": 10.543, "c": 4.976}, "sites": [["Ag", "4e", 0, 0, 0], ["Sr", "2a", 0.25, 0.25, 0], ["V", "8l", 0.5332, 0.25, 0.5], ["O", "8m", 0.1336, 0.8664, 0.3458], ["O", "16n", 0.0529, 0.1796, 0.2652]], "relaxed_in": "r²SCAN", "starting_structure": "a calculated one from the Materials Project"}, "ground_state": {"method": "r²SCAN", "program": "dft", "energy_above_hull_meV_per_atom": 0, "magnetic_order": "none"}, "notes_on_the_results": {"notes": ["The DFT code gave no binding energy, since with the hole the supercell's moments or occupations changed by more than it allows for a hole."]}, "run_times": {"this_calculation": ["HSE06 single point (38 atoms, 8 k-points): 27 s on 16 vCPUs (AMD EPYC).", "r²SCAN DFPT permittivity and Born charges with their ground state (38 atoms, 32 k-points, further k-points of its own for the field's response): 46 s on 16 vCPUs (AMD EPYC).", "pydefect, image-charge correction: 2 s on 4 vCPUs (AMD EPYC).", "HSE06 ΔSCF core-level binding energy from a ground state and a spin-polarised core-hole run, with its final state rejected (76 atoms, 4 k-points): 67 min on 32 vCPUs (AMD EPYC).", "Together these used 36 vCPU-hours."]}}